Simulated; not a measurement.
{"series": "Binding of C₂O₄²⁻, to give Ag(I) with n × oxalate, at a net charge of +1 − 2n", "what_changes": "the number of ligands, n", "about": "These values are gathered from the members' own records, and the series may have further members that aren't given here. A pair of members is compared in the methods that have both. The methods disagree on it if two put it in opposite orders, each by more than any stated margin, and it's otherwise too close to tell if one is within that margin. Signs are counted likewise. A percentage is null where the mean size is within the margin. Agreement between methods doesn't show that they're right.", "quantities": [{"quantity": "log₁₀ K of binding, with 12 outer waters", "methods_and_checks": ["Single points in def2-TZVPD and SMD water, with any CCSD(T) in a local approximation (DLPNO) and near its basis limit, on B3LYP-D4's structures and vibrations of the lowest forms that a learned potential proposed, at 25 °C. Any CCSD(T) has ωB97M-V's outer waters. All methods share their arrangements, which scatter by about 6 kJ/mol a solute, so small differences between members may be chance. Against 553 binding constants that were measured, or follow from measured constants, ωB97M-V's values with 12 outer waters were 2.5 powers of ten off on average (50% of their mean size), with a mean error of +1.8. The other methods' average misses were: PBE0-D3(BJ) 3.3, r²SCAN-D4 2.9, CCSD(T) 2.5 (on 131). Between like-charged cases that differ only in the ion or the ligand, the 2741 changes were off by 67% of their measured mean size, and 92% of the 1754 of a power of ten or more had the right sign. Within one oxidation state, the 2708 changes were off by 67% of their measured mean size, and 92% of the 1736 of a power of ten or more had the right sign. The check of ωB97M-V, whose marks were 2 powers of ten, 50% and 85%, was missed."], "members": [{"member": "n = 1", "note": "[Ag(H₂O)₄]⁺ + C₂O₄²⁻ ⇌ [Ag(C₂O₄)(H₂O)₂]⁻ + 2 H₂O. Its record lists a doubt.", "ωB97M-V": -0.8, "PBE0-D3(BJ)": -0.2, "r²SCAN-D4": -1.2}, {"member": "n = 2", "note": "[Ag(C₂O₄)(H₂O)₂]⁻ + C₂O₄²⁻ ⇌ [Ag(C₂O₄)₂(H₂O)]³⁻ + H₂O.", "ωB97M-V": -1.7, "PBE0-D3(BJ)": -1.3, "r²SCAN-D4": -1.6}], "agreement": {"margin": 0.5, "all methods": {"on_each_member's_sign": {"agree": 1, "disagree": 0, "too_close_to_tell": 1}, "on_each_pair's_order": {"agree": 0, "disagree": 0, "too_close_to_tell": 1}}, "PBE0-D3(BJ) against ωB97M-V": {"on_each_member's_sign": {"agree": 1, "disagree": 0, "too_close_to_tell": 1}, "on_each_pair's_order": {"agree": 1, "disagree": 0}, "mean_difference": 0.5, "mean_absolute_difference_as_percent_of_the_mean_size": 40.0, "mean_absolute_difference_in_changes_between_members_as_percent_of_their_mean_size": 22.2}, "r²SCAN-D4 against ωB97M-V": {"on_each_member's_sign": {"agree": 2, "disagree": 0}, "on_each_pair's_order": {"agree": 0, "disagree": 0, "too_close_to_tell": 1}, "mean_difference": -0.15, "mean_absolute_difference_as_percent_of_the_mean_size": 20.0, "mean_absolute_difference_in_changes_between_members_as_percent_of_their_mean_size": 55.6}}}, {"quantity": "log₁₀ K of binding, with no outer waters", "methods_and_checks": ["Single points in def2-TZVPD and SMD water, with any CCSD(T) in a local approximation (DLPNO) and near its basis limit, on B3LYP-D4's structures and vibrations of the lowest forms that a learned potential proposed, at 25 °C. Each species' form was chosen by ωB97M-V, allowing for outer waters, and so needn't be its lowest without them, or in another method. Against 553 binding constants that were measured, or follow from measured constants, ωB97M-V's values with no outer waters were 9.3 powers of ten off on average (185% of their mean size), with a mean error of +9.3. The other methods' average misses were: PBE0-D3(BJ) 10.0, r²SCAN-D4 10.1, LC-ωPBE-D3(BJ) 10.4, CCSD(T) 9.1 (on 188). Between like-charged cases that differ only in the ion or the ligand, the 2741 changes were off by 121% of their measured mean size, and 93% of the 1754 of a power of ten or more had the right sign. Within one oxidation state, the 2708 changes were off by 120% of their measured mean size, and 93% of the 1736 of a power of ten or more had the right sign. The check of ωB97M-V, whose marks were 2 powers of ten, 50% and 85%, was missed."], "members": [{"member": "n = 1", "note": "[Ag(H₂O)₅]⁺ + C₂O₄²⁻ ⇌ [Ag(C₂O₄)(H₂O)₂]⁻ + 3 H₂O. Its record lists a doubt.", "ωB97M-V": 7.5, "PBE0-D3(BJ)": 7.4, "r²SCAN-D4": 7.5, "LC-ωPBE-D3(BJ)": 8.4, "CCSD(T)": 9.3}, {"member": "n = 2", "note": "[Ag(C₂O₄)(H₂O)₂]⁻ + C₂O₄²⁻ ⇌ [Ag(C₂O₄)₂]³⁻ + 2 H₂O.", "ωB97M-V": 3.5, "PBE0-D3(BJ)": 4.1, "r²SCAN-D4": 4.8, "LC-ωPBE-D3(BJ)": 3.9}], "agreement": {"margin": 0.5, "all methods": {"on_each_member's_sign": {"agree": 2, "disagree": 0}, "on_each_pair's_order": {"agree": 1, "disagree": 0}}, "PBE0-D3(BJ) against ωB97M-V": {"on_each_member's_sign": {"agree": 2, "disagree": 0}, "on_each_pair's_order": {"agree": 1, "disagree": 0}, "mean_difference": 0.25, "mean_absolute_difference_as_percent_of_the_mean_size": 6.4, "mean_absolute_difference_in_changes_between_members_as_percent_of_their_mean_size": 17.5}, "r²SCAN-D4 against ωB97M-V": {"on_each_member's_sign": {"agree": 2, "disagree": 0}, "on_each_pair's_order": {"agree": 1, "disagree": 0}, "mean_difference": 0.65, "mean_absolute_difference_as_percent_of_the_mean_size": 11.8, "mean_absolute_difference_in_changes_between_members_as_percent_of_their_mean_size": 32.5}, "LC-ωPBE-D3(BJ) against ωB97M-V": {"on_each_member's_sign": {"agree": 2, "disagree": 0}, "on_each_pair's_order": {"agree": 1, "disagree": 0}, "mean_difference": 0.65, "mean_absolute_difference_as_percent_of_the_mean_size": 11.8, "mean_absolute_difference_in_changes_between_members_as_percent_of_their_mean_size": 12.5}}}, {"quantity": "the product's shortest bond from the centre to that ligand, in Å", "methods_and_checks": ["B3LYP-D4 in C-PCM water, with no outer waters. Each species' form was chosen by ωB97M-V, allowing for outer waters, and so needn't be its lowest without them, or in another method."], "members": [{"member": "n = 1", "note": "In [Ag(C₂O₄)(H₂O)₂]⁻.", "B3LYP-D4": 2.341}, {"member": "n = 2", "note": "In [Ag(C₂O₄)₂]³⁻.", "B3LYP-D4": 2.188}]}]}